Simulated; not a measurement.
{"formula": "K3Ta2S11", "space_group": "C2/c", "property": "surface energy and band edges", "of": {"face": "(1 1 -1)", "termination": "KS, with KS at 0.33 Å and S at 0.75 Å beneath it as cut"}, "method": {"name": "r²SCAN+rVV10 on a slab, with HSE06 for the band edges that are marked so", "program": "dft", "known_error": "In our tests on ten faces, ionisation energies were on average 0.4 eV off in HSE06 and 0.8 in r²SCAN, and up to 1.1 and 1.7 too low (MgO), and seven faces' affinities 0.3 and 0.4 eV off on average, and up to 0.9 and 1.2; the surface energy is untested."}, "notes": ["The cut parts a slightly buckled plane of atoms, and a face that ends in the whole plane can have very different values.", "The cut breaks 11.9 K–S (3.20 to 3.94 Å) bonds per nm², for the two new faces together.", "The slab is bare and stoichiometric. A learned potential (PET-OMat) chose its cut and starting positions, from which r²SCAN+rVV10 relaxed it, with its middle held. A reconstruction may have been missed.", "The values leave out spin–orbit coupling.", "The remaining notes are on the crystal's structure and ground state.", "The gap in r²SCAN+rVV10 is typically 20 to 30% too narrow, by our tests."], "structure": {"cell": {"a": 35.525, "b": 7.815, "c": 12.102, "beta": 100.4}, "sites": [["K", "8f", 0.0326, 0.1757, 0.094], ["K", "8f", 0.1174, 0.2751, 0.8296], ["K", "8f", 0.2092, 0.3466, 0.2569], ["Ta", "8f", 0.0824, 0.2021, 0.4272], ["Ta", "8f", 0.1775, 0.2151, 0.5812], ["S", "8f", 0.038, 0.4413, 0.4282], ["S", "8f", 0.0452, 0.0155, 0.8519], ["S", "8f", 0.0498, 0.3039, 0.5785], ["S", "8f", 0.1054, 0.3282, 0.269], ["S", "8f", 0.1188, 0.044, 0.5969], ["S", "8f", 0.132, 0.4527, 0.5517], ["S", "8f", 0.1405, 0.1387, 0.3543], ["S", "8f", 0.1641, 0.0952, 0.0547], ["S", "8f", 0.1838, 0.4933, 0.497], ["S", "8f", 0.2031, 0.2386, 0.7625], ["S", "8f", 0.2343, 0.1361, 0.5017]], "relaxed_in": "r²SCAN+rVV10", "starting_structure": "a measured one from the Crystallography Open Database", "slab": {"atoms": 192, "thickness_A": 19.6, "surface_cell": {"a": 14.41, "b": 18.19, "gamma": 105.3}}}, "values": {"surface_energy_J_per_m2": 0.18, "ionisation_energy_eV": 4.78, "electron_affinity_eV": 2.88, "ionisation_energy_hse06_eV": 5.15, "electron_affinity_hse06_eV": 2.55, "gap_at_face_eV": 1.9, "tensile_surface_stress_averaged_over_directions_N_per_m": 0.0, "outer_atoms_move_out_from_slab_middle_A": {"S": 0.01, "K": -0.17}}, "ground_state": {"method": "r²SCAN+rVV10", "program": "dft", "energy_above_hull_meV_per_atom": 1, "magnetic_order": "none"}, "run_times": {"this_property": ["The learned potential PET-OMat, first guess at the structure, which DFT may not use (64 atoms): 15 s on 4 vCPUs (AMD EPYC).", "The learned potential PET-OMat, screening and relaxations of candidate slabs, 4 runs: from 3.1 min (at most 128 atoms, 1 face) to 16 min (at most 128 atoms, 12 faces) on 16 vCPUs (AMD EPYC), summing to 30 min.", "r²SCAN+rVV10 relaxation in a fixed cell, 8 runs (cell with vacuum): from 43 s (64 atoms, 3 k-points, 9 steps) to 4.6 min (192 atoms, 2 k-points, 7 steps) on 16 vCPUs, summing to 19 min.", "r²SCAN+rVV10 single point, 15 runs: from 9 s (64 atoms, 2 k-points, cell with vacuum) to 8.4 min (192 atoms, 4 k-points, cell with vacuum) on 16 vCPUs, summing to 26 min.", "r²SCAN+rVV10 single point with band energies, 6 runs: from 20 s (64 atoms, 6 k-points, bands at 1 k-point) to 10 min (128 atoms, 9 k-points, bands at 9 k-points, cell with vacuum) on 16 vCPUs, summing to 29 min.", "HSE06 single point with band energies (64 atoms, 6 k-points, bands at 3 k-points): 86 s on 32 vCPUs (Intel Xeon).", "HSE06 single point, 4 runs (cell with vacuum): from 65 s (64 atoms, 2 k-points) to 6.4 min (128 atoms, 1 k-point) on 16 vCPUs, summing to 12 min.", "Together these used 32 vCPU-hours.", "These runs were for 4 cuts of its faces together."]}}